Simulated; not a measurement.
{"material": "rutile TiO₂ with 1 La for Ti and 1 P for Ti in 8 formula units, in the lowest arrangement found, stress-free", "wanted": "its permittivity, soft modes and gap, as a capacitor's dielectric", "series": ["rutile TiO₂ with 1 M for Ti and 1 P for Ti in 8 formula units, in the lowest arrangement found, stress-free: M changes", "rutile TiO₂ with 1 La for Ti in 8 formula units, made neutral, in the lowest arrangement found, stress-free: what makes it neutral changes", "rutile TiO₂ with 1 La for Ti and 1 M for Ti in 8 formula units, in the lowest arrangement found, stress-free: M changes", "rutile TiO₂ with n times 1 La for Ti and 1 P for Ti, in the lowest arrangement found, stress-free: the share changes"], "method": "Plane-wave PAW DFT in VASP 6.6.1 (a patched build, r10 and r13), at 0 K and without spin, in a neutral periodic cell, Ti₆LaPO₁₆. It has a cutoff of 600 eV, mostly the GW potentials, a correction for Pulay stress, and 16 k-points, moved a quarter of a step off Γ. The learned potential PET-MAD relaxed all 4 distinct arrangements of the added and missing atoms. It then searched for distortions from 37 shaken starts, and PBEsol relaxed its lowest minimum. As the cell repeats, its added La and P atoms form endless rows of sites under 4.7 Å apart. Each functional relaxed the atoms and the lattice itself, and went on downhill wherever a vibration at Γ was unstable, alone or with a strain, whose stiffness was taken from the learned potential. So only distortions with this cell's period were tried. Force constants are by central differences: along all 69 directions in PBEsol, and along the soft and polar ones (11 in r²SCAN+rVV10 and 14 in the LDA) in the others, with PBEsol's between the rest. Optical permittivities and Born charges are by perturbation theory, which VASP doesn't have for meta-GGAs. So each permittivity that is labelled r²SCAN+rVV10 has that functional's structure and forces, but PBEsol's optical part and Born charges on that structure. For fields of 1 MV/cm, the atoms are relaxed at fixed strain under the field's forces on their zero-field Born charges, with the symmetry that the field leaves. Gaps are on a finer mesh through Γ. A hybrid's is for the r²SCAN+rVV10 structure, as PBEsol's gap there plus the hybrid's change from it on a coarse mesh. The dielectric-dependent hybrid is PBE0 with its share of exact exchange set to 1 over PBEsol's mean optical permittivity there.", "definitions": "Permittivities are relative and at fixed strain, for one domain with classical ions at 0 K, and have no part from moving walls, hopping defects or carriers. a, b and c are the conventional axes of the ideal rutile structure, as this cell deforms them. Where it shears them, values along a, b and c are along the three perpendicular directions that lie nearest to them. A mean is a third of the trace. A numerical range is for every force constant being 0.1 eV/Å² stiffer or softer, and a permittivity is given as over a value where a direction that carries a dipole is too flat to resolve. The permittivity between two fields is the change in electric displacement over the change in field, each applied to the relaxed cell. An axis's soft mode is the lowest transverse vibration that gives at least a tenth of the ions' permittivity along it, or else the one that gives most. Where several give about a tenth, a slight change in the forces can change which that is. A negative frequency is an imaginary one. A polar distortion is one that allows a polarisation which the ions on their ideal sites wouldn't, and may be only a dopant's off-centring. Shifts are from the nearest ideal sites, less the anions' mean shift. Their polarisation has no part from the electrons, and includes that of the atoms that move around a dopant or vacancy, which isn't ferroelectricity. Space groups hold within 0.012 Å, and coordinations are Hoppe's effective ones. A cell's framework is the bonds of the cations on Ti's sites, up to 1.3 times each one's mean length. The cell counts as its phase while it keeps most of the ideal framework's bonds, gains few others, and keeps roughly its shape, so it may be tilted, distorted, or rebuilt around a dopant.", "known_errors": ["Against measurements, where the first method is judged by marks that were set beforehand. In these checks alone, a cell with any polar distortion counts as having a 1/ε of 0, since none of the measured crystals is ferroelectric.", "1/ε of rutile, anatase, SnO₂ and GeO₂ at room temperature, in r²SCAN+rVV10, PBEsol and the LDA: 7 values are off by a mean 27%, 31% and 21%, or with signs −23%, −31% and −19% (mark 20%). That misses.", "1/ε of rutile, titanates and BaZrO₃ under 50 K, in r²SCAN+rVV10, PBEsol and the LDA: 6 values are off by a mean 32%, 49% and 31%, or with signs −27%, −49% and −2.7% (mark 20%). That misses.", "1/ε between undoped oxides or their axes, in r²SCAN+rVV10, PBEsol and the LDA: 20 changes are off by 23%, 24% and 26% of their mean size (mark 50%); the sign is right in 20, 20 and 20 of 20 (mark 80%). That passes. Scored again afterwards, with each polar cell's own permittivity: 20 changes are off by 24%, 26% and 26% of their mean size; the sign is right in 20, 19 and 20 of 20.", "1/ε with doping or alloying, in rutile, perovskites and MgO, where Al in rutile has only a sign, in r²SCAN+rVV10, PBEsol and the LDA: 7 changes are off by 132%, 122% and 136% of their mean size (mark 50%); the sign is right in 8, 5 and 7 of 10 (mark 80%). That misses. Scored again afterwards, with each polar cell's own permittivity: 7 changes are off by 62%, 72% and 63% of their mean size; the sign is right in 8, 6 and 7 of 10.", "SrTiO₃'s permittivity between ±1 MV/cm at room temperature, from a fit that is probably extrapolated, and which of two directions in rutile a field lowers more, in r²SCAN+rVV10, PBEsol and the LDA: 1 value is off by 39%, 54% and 17%, or with signs 39%, 54% and 17% (mark 30%); the sign is right in 1, 1 and 1 of 1 (mark 100%). That misses.", "Undoped oxides' soft modes at room temperature, in r²SCAN+rVV10, PBEsol and the LDA: 11 values are off by a mean 17%, 27% and 15%, or with signs −14%, −27% and −9% (mark 15%). That misses.", "Undoped oxides' lattice constants at room temperature, in r²SCAN+rVV10, PBEsol and the LDA: 12 values are off by a mean 0.2%, 0.3% and 1.2%, or with signs −0.2%, −0.3% and −1.2% (mark 0.5%). That passes.", "Undoped oxides' optical permittivity, which for the first method is PBEsol's on its structure, in r²SCAN+rVV10, PBEsol and the LDA: 7 values are off by a mean 15%, 16% and 15%, or with signs 15%, 16% and 15% (mark 10%). That misses.", "Undoped oxides' gaps, mostly optical ones, in HSE06, the dielectric-dependent hybrid, r²SCAN+rVV10, PBEsol and the LDA: 18 values are off by a mean 8%, 6%, 29%, 42% and 40%, or with signs −2.6%, 3.0%, −29%, −42% and −40% (mark 10%); 11 changes are off by 38%, 20%, 38%, 48% and 43% of their mean size (mark 50%); the sign is right in 10, 11, 10, 9 and 10 of 11 (mark 80%). That passes.", "Undoped rutile TiO₂ is much too soft here. Its permittivity in r²SCAN+rVV10 is about 270 along a and 440 along c, against a measured 90 and 167 at room temperature, and 115 and 251 at 4 K (Samara and Peercy). So it probably turns polar too readily with strain or dopants. In PBEsol even the stress-free crystal distorts, by its vibration at (½, ½, ¼), which the real one doesn't.", "A ferroelectric cell's permittivity is that of one frozen domain. So a dopant or strain that makes it more polar can lower it here, and yet raise it at room temperature, by bringing the Curie point nearer. No such permittivity has a check against measurements.", "A finer k-mesh moved a soft mode's force constant by up to 0.1 eV/Å² in rutile, anatase and SrTiO₃, which is about 3% of a permittivity of 100, and 30% of one of 1,000. Equivalent axes can differ by as much. Four cases were repeated whole on finer meshes, which moved their gaps by under 1%.", "In the first 63 repeats in Quantum ESPRESSO, with other potentials, PBEsol's 1/ε differed by a median 3%. Soft crystals differed more: KTaO₃'s permittivity was about 330 here and 2,500 there, and BaO's 109 and 75.", "A doped cell is one arrangement, and not an average over them. So the arrangement, and the cell's shape, can decide the sign of a change, and of a trend with the share.", "The learned potential slightly favours polar forms. Of the first 135 cells that were searched again from another seed, two ended lower, by 1 and 4 meV per formula unit. "], "static_permittivity_along_a_b_c": {"r²SCAN+rVV10": [21.5, 23.9, 28.2], "PBEsol": [23.1, 24.2, 27.3], "LDA": [20.3, 23.0, 26.1]}, "mean_static_permittivity": {"r²SCAN+rVV10": 24.5, "PBEsol": 24.9, "LDA": 23.1}, "principal_static_permittivities": {"r²SCAN+rVV10": [13.9, 27.2, 32.5], "PBEsol": [14.7, 26.7, 33.3], "LDA": [13.8, 25.6, 30.0]}, "optical_permittivity_along_a_b_c": {"PBEsol on the r²SCAN+rVV10 structure": [4.82, 5.25, 5.8], "PBEsol": [4.75, 5.16, 5.72], "LDA": [4.9, 5.35, 5.88]}, "along c (the most polarisable axis in PBEsol)": {"static_permittivity's_numerical_range": {"r²SCAN+rVV10": [27.9, 28.5], "PBEsol": [27.1, 27.6], "LDA": [25.9, 26.3]}, "permittivity_between_fields_of_±1_MV_per_cm": {"r²SCAN+rVV10": 28.2, "PBEsol": 27.3, "LDA": 26.0}, "polarisation_gained_in_each_field_uC_per_cm2": {"r²SCAN+rVV10": [2.41, 2.41], "PBEsol": [2.33, 2.32], "LDA": [2.22, 2.21]}, "energy_stored_in_each_field_J_per_cm3": {"r²SCAN+rVV10": [1.2, 1.2], "PBEsol": [1.16, 1.16], "LDA": [1.11, 1.11]}}, "soft_mode_along_a_b_c_per_cm": {"r²SCAN+rVV10": [82, 230, 200], "PBEsol": [73, 217, 194], "LDA": [87, 234, 201]}, "its_share_of_the_ions'_permittivity": {"r²SCAN+rVV10": [0.2, 0.15, 0.18], "PBEsol": [0.25, 0.1, 0.14], "LDA": [0.19, 0.12, 0.14]}, "the_cell's_lowest_and_highest_optical_vibration_per_cm": {"PBEsol": [73, 1096]}, "gap_eV": {"r²SCAN+rVV10": 3.23, "PBEsol": 2.86, "LDA": 2.84, "HSE06": 4.44, "dielectric-dependent hybrid": 4.61}, "dielectric-dependent_hybrid's_share_of_exact_exchange": 0.189, "space_group": {"r²SCAN+rVV10": "P1, with a polar distortion", "PBEsol": "P1, with a polar distortion", "LDA": "P1, with a polar distortion"}, "a_b_c_A": {"r²SCAN+rVV10": [4.671, 5.42, 2.89], "PBEsol": [4.736, 5.45, 2.881], "LDA": [4.601, 5.353, 2.87]}, "angles_deg": {"r²SCAN+rVV10": [93.3, 90.5, 100.6], "PBEsol": [93.6, 90.0, 101.6], "LDA": [93.1, 90.6, 100.1]}, "volume_per_formula_unit_A3": {"r²SCAN+rVV10": 35.9, "PBEsol": 36.35, "LDA": 34.73}, "mean_polar_shift_of_Ti_along_a_b_c_A": {"r²SCAN+rVV10": [0.026, 0.059, -0.077], "PBEsol": [0.022, 0.069, -0.077], "LDA": [0.028, 0.057, -0.07]}, "polarisation_of_the_ions'_shifts_by_formal_charges_uC_per_cm2": {"r²SCAN+rVV10": 49.6, "PBEsol": 49.5, "LDA": 49.6}, "what_explains_them_in_r²SCAN+rVV10": {"by_element": {"La": {"mean_bond_A": 2.494, "shortest_bond_A": 2.328, "coordination": 6.8, "largest_shift_A": 1.28, "mean_PBEsol_born_charge_along_a_b_c_e": [4.13, 4.52, 4.61]}, "Ti": {"mean_bond_A": 1.902, "shortest_bond_A": 1.749, "coordination": 4.9, "largest_shift_A": 0.6, "mean_PBEsol_born_charge_along_a_b_c_e": [4.62, 5.24, 5.94]}, "P": {"mean_bond_A": 1.541, "shortest_bond_A": 1.519, "coordination": 4.0, "largest_shift_A": 0.97, "mean_PBEsol_born_charge_along_a_b_c_e": [2.85, 3.47, 4.86]}, "O": {"largest_shift_A": 1.05, "mean_PBEsol_born_charge_along_a_b_c_e": [-2.17, -2.47, -2.82]}}, "framework's_bonds": {"ideal": 48, "lost": 6, "new": 3}, "valence_edge": {"over_the_mean_potential_at_the_oxygen_cores_eV": 122.28, "elements'_shares": {"O": 0.95}}, "conduction_edge": {"over_the_mean_potential_at_the_oxygen_cores_eV": 125.5, "elements'_shares": {"Ti": 0.92, "O": 0.07}}}, "changes": {"from": "rutile TiO₂, stress-free", "1000 over the mean static permittivity": {"r²SCAN+rVV10": 37.7, "PBEsol": 38.1, "LDA": 39.1, "methods_agree_on_the_sign": "yes"}, "the permittivity between fields of ±1 MV/cm along the most polarisable axis": {"r²SCAN+rVV10": -275.8, "PBEsol": -387.7, "LDA": -246.0, "methods_agree_on_the_sign": "yes"}, "the gap, in eV": {"r²SCAN+rVV10": 1.02, "PBEsol": 0.99, "LDA": 1.0, "HSE06": 1.04, "dielectric-dependent hybrid": 1.61, "methods_agree_on_the_sign": "yes"}}, "r²SCAN+rVV10_structure": {"cell_A": [[4.197, 4.925, -0.172], [5.097, -5.873, 0.119], [-4.607, 0.655, -5.751]], "fractional_positions": {"La": "0.2764 0.7370 0.7589", "Ti": "0.1374 0.5921 0.2421; 0.8983 0.3179 0.7430; 0.6272 0.2163 0.2569; 0.9995 0.0490 0.0363; 0.7493 0.7812 0.5065; 0.5312 0.4906 0.0068", "P": "0.3443 0.1915 0.5451", "O": "0.3659 0.1575 0.7348; 0.3994 0.4350 0.6751; 0.0196 0.7280 0.4493; 0.4427 0.7382 0.4829; 0.0888 0.3494 0.2104; 0.1135 0.0521 0.3250; 0.2086 0.5097 0.9720; 0.8932 0.0766 0.7368; 0.8845 0.7729 0.7723; 0.5513 0.1609 0.4817; 0.9168 0.3688 0.5322; 0.6015 0.4414 0.2385; 0.3018 0.0592 0.0676; 0.6905 0.0265 0.0407; 0.6424 0.7650 0.2164; 0.8159 0.4832 0.9688"}}, "notes_on_the_results": {"doubts": ["The rutile cell is partly rebuilt, since its framework has 3 bonds that the ideal phase lacks."]}, "run_times": ["a search with the learned potential PET-MAD, 3 runs (24 atoms): 121 to 167 s each on 16 vCPUs (AMD EPYC, Intel Xeon).", "PBEsol relaxation in VASP, 14 runs (24 atoms): 95 to 690 s each on 16 vCPUs (AMD EPYC, Intel Xeon).", "PBEsol forces on displaced atoms in VASP, 18 runs (24 atoms): 759 to 1,374 s each on 16 vCPUs (AMD EPYC, Intel Xeon).", "r²SCAN+rVV10 relaxation in VASP, 8 runs (24 atoms): 337 to 1,425 s each on 16 vCPUs (AMD EPYC, Intel Xeon).", "PBEsol permittivity and Born charges by perturbation theory in VASP, 3 runs (24 atoms): 829 to 2,057 s each on 16 vCPUs (AMD EPYC).", "r²SCAN+rVV10 forces on displaced atoms in VASP, 12 runs (24 atoms): 919 to 1,453 s each on 16 vCPUs (AMD EPYC, Intel Xeon).", "LDA relaxation in VASP, 7 runs (24 atoms): 94 to 1,081 s each on 16 vCPUs (AMD EPYC, Intel Xeon).", "LDA forces on displaced atoms in VASP, 10 runs (24 atoms): 85 to 888 s each on 16 vCPUs (AMD EPYC, Intel Xeon).", "r²SCAN+rVV10 relaxation under constant forces in VASP, 2 runs (24 atoms): 1,485 to 1,527 s each on 16 vCPUs (AMD EPYC, Intel Xeon).", "r²SCAN+rVV10 levels on a fine mesh in VASP (24 atoms): 656 s on 16 vCPUs (AMD EPYC).", "PBEsol relaxation under constant forces in VASP, 2 runs (24 atoms): 241 to 376 s each on 16 vCPUs (AMD EPYC, Intel Xeon).", "PBEsol levels on a fine mesh in VASP, 5 runs (24 atoms): 232 to 513 s each on 16 vCPUs (AMD EPYC, Intel Xeon).", "LDA permittivity and Born charges by perturbation theory in VASP (24 atoms): 1,240 s on 16 vCPUs (AMD EPYC).", "LDA relaxation under constant forces in VASP, 2 runs (24 atoms): 255 to 315 s each on 16 vCPUs (AMD EPYC).", "LDA levels on a fine mesh in VASP (24 atoms): 282 s on 16 vCPUs (AMD EPYC).", "HSE06 single point in VASP, 4 runs (24 atoms): 563 to 909 s each on 32 vCPUs (AMD EPYC, Intel Xeon).", "dielectric-dependent hybrid single point in VASP (24 atoms): 613 s on 32 vCPUs (AMD EPYC).", "a relaxation with the learned potential PET-MAD, 2 runs (24 atoms): 56 to 59 s each on 8 vCPUs (AMD EPYC).", "a search with the learned potential PET-MAD (24 atoms): 231 s on 32 vCPUs (AMD EPYC)."]}